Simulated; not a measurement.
{"formula": "BiIn2S4", "space_group": "P4/nnc", "property": "phonon spectrum", "method": {"name": "harmonic phonons by finite displacements in r²SCAN+rVV10", "program": "The DFT code for the forces and phonopy 4.13 for the interpolation, with our own scripts for the force constants and sums", "known_error": "In our tests of r²SCAN on insulators without moments, the highest optical frequency at Γ, without any longitudinal shift, was typically 1.3% from the measured one (91 crystals) and the entropy at 298 K 1.2% (62), with nine in ten within about 6 and 4%, but one soft polar mode was 30% too low."}, "notes": ["The force constants are from frozen waves at 6 distinct wavevectors, on a superlattice that is at least 15 Å across.", "The LO–TO splitting is from Born charges and ε∞ found by perturbation theory with r²SCAN.", "The sums over the modes are given whether or not the crystal survives to each temperature, and leave out anharmonicity and thermal expansion.", "An instability between the calculated wavevectors could be missed, as could a weak one to a uniform strain.", "The Debye temperature is that of a Debye spectrum with the same mean frequency, and can lie far from the usual one, which rests on the sound waves.", "The dispersion's lines are in the reciprocal axes of the conventional cell, and run from Γ up to the wave that doubles the primitive cell. A point with * is interpolated, which is least sure for the lowest branches, and can make a real mode imaginary. At ζ = 0 the longitudinal modes have their shift for that direction.", "The vibrations are calculated without spin–orbit coupling, which can shift them with such heavy atoms.", "The remaining notes are on the crystal's structure and ground state.", "Without spin–orbit coupling, the gap in r²SCAN+rVV10 of a compound of Pb, Bi or Po can be far wider than the real one, as it is in PbTe and Bi₂Te₃.", "With spin–orbit coupling a gap in r²SCAN+rVV10 is usually too narrow, so it needn't be nearer the real one than the gap without."], "structure": {"origin_choice": 2, "cell": {"a": 7.565, "c": 13.199}, "sites": [["Bi", "4e", 0.25, 0.25, 0.1284], ["In", "4c", 0.25, 0.75, 0.75], ["In", "4d", 0.25, 0.75, 0], ["S", "16k", 0.0797, 0.5724, 0.6256]], "relaxed_in": "r²SCAN+rVV10", "starting_structure": "a guess, made by putting other elements into another crystal's structure, and relaxing or resizing it with learned potentials"}, "values": {"has_imaginary_modes": false, "highest_frequency_cm-1": 355, "optical_frequencies_at_gamma_cm-1": [25, 25, 34, 34, 42, 42, 43, 43, 44, 53, 53, 59, 61, 61, 62, 66, 66, 71, 71, 79, 79, 91, 91, 91, 91, 105, 107, 109, 111, 122, 124, 152, 152, 154, 156, 156, 164, 170, 170, 174, 174, 194, 196, 205, 205, 208, 208, 217, 218, 258, 258, 259, 264, 264, 264, 265, 265, 270, 270, 273, 275, 277, 278, 284, 284, 287, 293, 293, 293, 296, 296, 305, 305, 319, 324, 335, 336, 336, 337, 345, 355], "frequencies_at_zone_boundary_cm-1": {"Z": [16, 16, 16, 16, 38, 38, 38, 38, 39, 39, 48, 48, 48, 48, 62, 62, 62, 62, 76, 76, 77, 77, 77, 77, 77, 77, 90, 90, 90, 90, 108, 108, 141, 141, 154, 154, 154, 154, 154, 154, 172, 172, 172, 172, 195, 195, 206, 206, 207, 207, 217, 217, 260, 260, 260, 260, 268, 268, 268, 268, 270, 270, 275, 275, 281, 281, 287, 287, 287, 287, 301, 301, 302, 302, 302, 302, 326, 326, 327, 327, 343, 343, 349, 349], "X": [24, 24, 31, 31, 37, 37, 43, 43, 49, 49, 50, 50, 58, 58, 61, 61, 63, 63, 66, 66, 67, 67, 76, 76, 78, 78, 90, 90, 109, 109, 111, 111, 116, 116, 143, 143, 155, 155, 164, 164, 179, 179, 185, 185, 206, 206, 208, 208, 215, 215, 218, 218, 258, 258, 261, 261, 266, 266, 268, 268, 272, 272, 274, 274, 276, 276, 279, 279, 295, 295, 300, 300, 312, 312, 316, 316, 324, 324, 327, 327, 331, 331, 347, 347], "R": [25, 25, 34, 34, 38, 38, 43, 43, 50, 50, 56, 56, 58, 58, 60, 60, 65, 65, 66, 66, 74, 74, 76, 76, 78, 78, 80, 80, 90, 90, 110, 110, 132, 132, 145, 145, 153, 153, 165, 165, 179, 179, 182, 182, 206, 206, 206, 206, 214, 214, 218, 218, 263, 263, 265, 265, 266, 266, 266, 266, 272, 272, 274, 274, 275, 275, 276, 276, 294, 294, 300, 300, 313, 313, 317, 317, 321, 321, 324, 324, 336, 336, 345, 345], "A": [34, 34, 37, 37, 49, 49, 52, 52, 57, 57, 60, 60, 61, 61, 61, 61, 62, 62, 62, 62, 73, 73, 73, 73, 74, 74, 75, 75, 82, 82, 113, 113, 129, 129, 132, 132, 172, 172, 176, 176, 177, 177, 178, 178, 210, 210, 212, 212, 216, 216, 216, 216, 263, 263, 263, 263, 271, 271, 271, 271, 271, 271, 272, 272, 277, 277, 277, 277, 302, 302, 305, 305, 316, 316, 316, 316, 320, 320, 325, 325, 333, 333, 335, 335], "M": [35, 35, 37, 37, 43, 43, 48, 48, 52, 52, 58, 58, 59, 59, 62, 62, 64, 64, 64, 64, 65, 65, 70, 70, 75, 75, 82, 82, 107, 107, 112, 112, 113, 113, 134, 134, 164, 164, 171, 171, 181, 181, 189, 189, 209, 209, 211, 211, 216, 216, 218, 218, 260, 260, 261, 261, 266, 266, 269, 269, 273, 273, 273, 273, 280, 280, 282, 282, 300, 300, 311, 311, 312, 312, 316, 316, 321, 321, 324, 324, 328, 328, 338, 338]}, "dispersion_cm-1": {"(ζ, 0, 0)": {"ζ = 0": [0, 0, 0, 25, 25, 34, 35, 42, 42, 43, 43, 44, 53, 53, 59, 61, 62, 62, 66, 66, 71, 71, 79, 80, 91, 91, 91, 92, 105, 107, 109, 111, 122, 124, 152, 154, 156, 156, 164, 166, 170, 174, 174, 194, 196, 205, 205, 208, 208, 209, 217, 218, 258, 258, 259, 264, 264, 265, 265, 265, 270, 270, 273, 275, 277, 278, 284, 287, 292, 293, 293, 296, 296, 305, 305, 319, 323, 324, 335, 336, 336, 337, 345, 355], "ζ = 1/4*": [14, 14, 28, 28, 36, 37, 40, 40, 43, 46, 46, 51, 53, 54, 57, 59, 62, 64, 65, 66, 69, 73, 74, 79, 86, 86, 90, 91, 107, 109, 109, 112, 118, 121, 148, 151, 153, 158, 166, 166, 174, 176, 178, 195, 201, 202, 206, 206, 211, 214, 215, 218, 258, 259, 259, 263, 265, 266, 266, 266, 270, 272, 273, 275, 276, 277, 281, 286, 290, 296, 297, 299, 302, 306, 307, 319, 323, 325, 332, 333, 334, 334, 345, 352], "ζ = 1/2": [24, 24, 31, 31, 37, 37, 43, 43, 49, 49, 50, 50, 58, 58, 61, 61, 63, 63, 66, 66, 67, 67, 76, 76, 78, 78, 90, 90, 109, 109, 111, 111, 116, 116, 143, 143, 155, 155, 164, 164, 179, 179, 185, 185, 206, 206, 208, 208, 215, 215, 218, 218, 258, 258, 261, 261, 266, 266, 268, 268, 272, 272, 274, 274, 276, 276, 279, 279, 295, 295, 300, 300, 312, 312, 316, 316, 324, 324, 327, 327, 331, 331, 347, 347]}, "(ζ, ζ, 0)": {"ζ = 0": [0, 0, 0, 25, 25, 34, 35, 42, 42, 43, 43, 44, 53, 53, 59, 61, 62, 62, 66, 66, 71, 71, 79, 80, 91, 91, 91, 92, 105, 107, 109, 111, 122, 124, 152, 154, 156, 156, 164, 166, 170, 174, 174, 194, 196, 205, 205, 208, 208, 209, 217, 218, 258, 258, 259, 264, 264, 265, 265, 265, 270, 270, 273, 275, 277, 278, 284, 287, 292, 293, 293, 296, 296, 305, 305, 319, 323, 324, 335, 336, 336, 337, 345, 355], "ζ = 1/4*": [20, 28, 36, 36, 38, 40, 41, 43, 44, 47, 49, 51, 55, 56, 58, 60, 61, 63, 64, 64, 70, 71, 74, 74, 83, 84, 87, 87, 108, 108, 110, 111, 114, 118, 143, 148, 161, 166, 166, 171, 171, 178, 184, 184, 203, 205, 206, 209, 210, 213, 218, 223, 259, 259, 259, 262, 265, 267, 267, 267, 271, 272, 273, 275, 276, 276, 282, 285, 291, 298, 300, 303, 303, 305, 311, 319, 322, 323, 330, 331, 332, 333, 343, 349], "ζ = 1/2": [35, 35, 37, 37, 43, 43, 48, 48, 52, 52, 58, 58, 59, 59, 62, 62, 64, 64, 64, 64, 65, 65, 70, 70, 75, 75, 82, 82, 107, 107, 112, 112, 113, 113, 134, 134, 164, 164, 171, 171, 181, 181, 189, 189, 209, 209, 211, 211, 216, 216, 218, 218, 260, 260, 261, 261, 266, 266, 269, 269, 273, 273, 273, 273, 280, 280, 282, 282, 300, 300, 311, 311, 312, 312, 316, 316, 321, 321, 324, 324, 328, 328, 338, 338]}, "(0, 0, ζ)": {"ζ = 0": [0, 0, 0, 25, 25, 34, 34, 42, 42, 43, 43, 44, 53, 53, 59, 61, 61, 62, 66, 66, 71, 71, 79, 79, 91, 91, 91, 91, 105, 107, 109, 111, 122, 124, 152, 152, 154, 156, 156, 164, 170, 170, 174, 174, 194, 196, 205, 205, 208, 208, 217, 219, 258, 258, 264, 264, 265, 265, 265, 270, 270, 273, 275, 277, 278, 284, 284, 287, 293, 293, 293, 296, 296, 305, 305, 308, 319, 323, 335, 336, 336, 337, 345, 355], "ζ = 1/4*": [9, 9, 23, 23, 25, 36, 36, 40, 40, 43, 45, 45, 52, 52, 60, 60, 62, 65, 65, 66, 73, 73, 78, 78, 91, 91, 91, 91, 92, 97, 107, 109, 127, 141, 151, 153, 153, 156, 156, 162, 170, 170, 173, 173, 194, 196, 205, 205, 207, 208, 217, 218, 259, 259, 262, 262, 266, 267, 267, 270, 270, 274, 274, 277, 278, 284, 285, 285, 290, 290, 296, 299, 299, 304, 304, 306, 322, 324, 329, 332, 340, 342, 345, 353], "ζ = 1/2": [16, 16, 16, 16, 38, 38, 38, 38, 39, 39, 48, 48, 48, 48, 62, 62, 62, 62, 76, 76, 77, 77, 77, 77, 77, 77, 90, 90, 90, 90, 108, 108, 141, 141, 154, 154, 154, 154, 154, 154, 172, 172, 172, 172, 195, 195, 206, 206, 207, 207, 217, 217, 260, 260, 260, 260, 268, 268, 268, 268, 270, 270, 275, 275, 281, 281, 287, 287, 287, 287, 301, 301, 302, 302, 302, 302, 326, 326, 327, 327, 343, 343, 349, 349]}}, "density_of_states": {"bin_width_cm-1": 20, "percent_of_modes": [1, 7, 10, 13, 5, 4, 2, 3, 6, 2, 9, 0, 1, 17, 4, 7, 7, 2]}, "mean_frequency_cm-1": 179, "mean_frequency_by_element_cm-1": {"Bi": 75, "In": 122, "S": 233}, "debye_temperature_of_the_mean_frequency_K": 343, "widest_gap_cm-1": 35, "branch_groups": [{"branches": 52, "range_cm-1": [0, 223], "kinetic_energy_percent": {"S": 40, "In": 37, "Bi": 23}}, {"branches": 32, "range_cm-1": [258, 355], "kinetic_energy_percent": {"S": 84, "In": 15}}], "zero_point_energy_meV_per_atom": 33.3, "vibrational_free_energy_meV_per_atom": {"50 K": 32, "100 K": 27, "200 K": 5, "298 K": -27, "600 K": -167, "1000 K": -412}, "vibrational_entropy_J_per_K_mol_atoms": {"50 K": 6.2, "100 K": 14.1, "200 K": 26.8, "298 K": 35.6, "600 K": 52.3, "1000 K": 64.9}, "isochoric_heat_capacity_J_per_K_mol_atoms": {"50 K": 8.4, "100 K": 14.9, "200 K": 21.1, "298 K": 23.0, "600 K": 24.4, "1000 K": 24.8}, "isochoric_specific_heat_at_298_K_J_per_g_K": 0.285, "mean_on_site_force_constant_N_per_m": {"Bi": 93, "In": 162, "S": 116}, "rms_displacement_along_one_axis_at_298_K_Å": {"Bi": 0.12, "In": 0.133, "S": 0.126}, "rms_displacement_along_one_axis_at_0_K_Å": {"Bi": 0.038, "In": 0.045, "S": 0.056}, "rms_displacement_by_axis_at_298_K_Å": {"Bi": {"c": 0.119, "perpendicular to c": 0.121}, "In": {"c": 0.094, "perpendicular to c": 0.149}, "S": {"c": 0.126, "perpendicular to c": 0.125}}}, "ground_state": {"method": "r²SCAN+rVV10", "program": "dft", "energy_above_hull_meV_per_atom": 41, "magnetic_order": "none"}, "notes_on_the_results": {"notes": ["The optical frequencies at Γ are without the shift of the longitudinal modes, which takes none above the highest.", "The zone's boundary is listed only where a wave doubles the cell. The softest mode there has 40% of its kinetic energy on Bi, 40% on In and 20% on S, and moves the atoms mostly perpendicular to c."]}, "run_times": {"this_property": ["r²SCAN+rVV10 single point (28 atoms, 32 k-points): 62 s on 4 vCPUs (AMD EPYC).", "r²SCAN+rVV10 single point, 52 runs: from 23 s (28 atoms, 32 k-points) to 98 s (56 atoms, 16 k-points) on 16 vCPUs, summing to 55 min.", "r²SCAN DFPT permittivity and Born charges with their ground state (28 atoms, 18 k-points, further k-points of its own for the field's response): 45 s on 16 vCPUs (AMD EPYC).", "phonopy, phonon spectrum and thermal properties from given force constants (28 atoms): 3 s on 4 vCPUs (AMD EPYC).", "phonopy, phonon density of states from given force constants (28 atoms): 2 s on 4 vCPUs (AMD EPYC).", "phonopy, phonon dispersion from given force constants (28 atoms): 2 s on 4 vCPUs (AMD EPYC).", "Together these used 15 vCPU-hours."]}}